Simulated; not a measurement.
{"formula": "TaNbZn", "space_group": "Cmme", "property": "orbital make-up of the electronic states", "method": {"name": "r²SCAN, with Löwdin's projections of the states", "program": "our DFT code", "known_error": "In our tests on 61 crystals, our DFT code and VASP agreed within 0.05 eV on a centre and 1 point on a share nine times in ten, but another choice of orbitals often changes a share by 10 to 60% of itself, and typically moves a centre by 0.1 eV, or by 0.3 for an early metal's d and 0.7 for a metal's p."}, "notes": ["Our DFT code projects the states on free atoms' orbitals, made orthogonal by Löwdin's method, and our own script averages over energy, so counts and shares are approximate.", "A shell's centre is the mean energy of the middle 80% of its filled states, over all its element's atoms, and its marks are the means around their 10% and 90% points. Its count includes its share of the bonds, so a formally empty shell has one too.", "In our tests against measurement (in arXiv:1505.05245 and arXiv:2007.11150), r²SCAN put the d states of Zn and Cd 1.6 to 3.2 eV too high.", "Energies are from the Fermi level, and states are counted down to −17 eV. A shell may have gaps between its marks, so its centre is a mean and needn't be a level. Weight in a distant band can pull a mark far out, and the centre too.", "Densities of states are of both spins, and are converged to about 5%, except beside narrow peaks and in dips. Those at the Fermi level are averaged over about 0.1 eV, so beside a steep edge they take in its tail.", "The rest of the states lies in shells that aren't named, such as most elements' outer s, or in no orbital, as between the atoms. Most metals' empty p shells aren't projected on, so their neighbours' counts and shares take in part of that weight.", "These states are calculated without spin–orbit coupling, which would split Ta 5d."], "structure": {"cell": {"a": 3.414, "b": 4.376, "c": 13.533}, "sites": [["Ta", "4g", 0, 0.25, 0.0871], ["Nb", "4g", 0, 0.25, 0.7365], ["Zn", "4g", 0, 0.25, 0.4265]], "relaxed_in": "r²SCAN", "starting_structure": "a calculated one from the Alexandria database"}, "values": {"filled_shells": {"Ta 5d": {"electrons_per_atom": 4.0, "centre_eV": -1.74, "lower_mark_eV": -3.7, "upper_mark_eV": -0.3}, "Nb 4d": {"electrons_per_atom": 4.5, "centre_eV": -1.83, "lower_mark_eV": -3.9, "upper_mark_eV": -0.4}, "Zn 3d": {"electrons_per_atom": 10.0, "centre_eV": -7.57, "lower_mark_eV": -8.1, "upper_mark_eV": -7.2}}, "states_at_the_fermi_level_per_eV_per_atom": 0.77, "mean_states_per_eV_per_atom_in_ranges_from_the_fermi_level": {"−1.5 to 0 eV": 1.04, "−0.3 to 0 eV": 1.01, "0 to 0.3 eV": 0.69, "0 to 1.5 eV": 0.47}, "shares_at_the_fermi_level_percent": {"Nb 4d": 42, "Ta 5d": 35, "Zn 3d": 1, "the rest": 22}, "states_at_the_fermi_level_per_eV_per_atom_of_its_element": {"Ta 5d": 0.81, "Nb 4d": 0.97, "Zn 3d": 0.012}}, "ground_state": {"method": "r²SCAN", "program": "our DFT code", "energy_above_hull_meV_per_atom": 107, "magnetic_order": "none"}, "notes_on_the_results": {"notes": ["Within 1.5 eV of the Fermi level the density of states, per eV and atom and averaged over about 0.1 eV, is highest (1.28) at −0.30 eV. Within 1.5 eV of the Fermi level it is lowest (0.30) at +1.15 eV.", "The remaining notes are on the crystal's structure and ground state.", "The crystal's relaxation began in space group C2/m with 6 atoms in the primitive cell, and ended within 0.03 Å of the higher symmetry of space group Cmme."]}, "run_times": {"this_property": ["Our DFT code, r²SCAN single point with density of states (6 atoms, 507 k-points, 2,880-point k-mesh for the density of states): 14 s on 16 vCPUs (AMD EPYC)."]}}